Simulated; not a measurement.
{"material": "amorphous Sn₅₄In₄₆ oxide", "family": "amorphous oxide semiconductors", "design": {"base": "In", "second": "Sn", "second_percent": 54, "third": null, "third_percent": 0, "fourth": null, "fourth_percent": 0}, "nominal_atomic_percent": {"In": 16.61, "O": 63.9, "Sn": 19.49}, "method": "The learned potential PET-MAD-S 1.6 cooled 6 melts of about 97 atoms (starting temperature 3500 to 3900 K) at 77 to 85 K/ps, with its pressure corrected to DFT's, to 45% of their starting temperature, and then to 300 K in a few ps. r²SCAN+rVV10 then relaxed each glass's atoms and volume at 0 K. Springs kept the hot anions from pairing. So fast a quench leaves more disorder than a real glass has, and the composition may really crystallise or unmix. VASP then calculated the cells in r²SCAN+rVV10 at one k-point, without spin. A cell counts as relaxed if no force is over 0.15 eV/Å. A learned potential proposes how the ions follow a strain or a field, and directions in which it slides are pinned. That can leave one cell's modulus a fifth too high. The moduli are Voigt's averages, an upper bound. Neighbours are counted within 1.32 times the cation's usual distance to its three nearest anions, and their means are over the cations. The mean bond length averages each kind of bond's median. The formation energy is from the elements' crystals and molecules, whose runs had their own cutoff and k-meshes, with no correction. The electrons' responses are plain r²SCAN's. ε∞ is from our DFT code, by perturbation theory on a 3×3×3 mesh, with the cells as VASP had relaxed them. The ions' part of κ is VASP's, with Born charges from a finite field at one k-point. The spectrum is VASP's, of independent electrons on a 3×3×3 mesh, with the empty bands raised by HSE06's shift. Tauc's line is fitted where α is 30,000 to 200,000 per cm, and no gap is given where it ends well below the cells' lowest transitions. The index is at 633 nm, from our DFT code's ε∞, with that spectrum's dispersion.", "check_against_measurements": {"summary": "Against measurements on dense films and bulk glasses of oxides and oxynitrides, this method's mean error, and its root-mean-square error in a change, were: density 1% low and 5% (45 cases); Young's modulus 18% low and 21% (29 cases); index 1% high and 3% (34 cases); dielectric constant κ 3% low and 37% (76 cases); Tauc gap 13% low and 23% (31 cases, and 1 with no value). Over amorphous materials of all sorts, they were 1% high and 2% for 50 bond lengths, and 1% high and 13% for 53 coordination numbers. No formation energy or thermal conductivity was compared. Those cases had ε∞ from VASP's finite field at one k-point, so the index and κ with our DFT code's ε∞ haven't been compared with measurements.", "properties": {"density": {"bar": "met", "least_change_taken_as_resolved": "12%"}, "Young's modulus": {"bar": "missed, with an error in a change of 21% (23% among films), against a bar of 11% and 64% for predicting no change", "least_change_taken_as_resolved": "26%"}, "refractive index": {"bar": "missed, with an error in a change of 4.1% among films, against a bar of 3.5% and 19% for predicting no change", "least_change_taken_as_resolved": "7%"}, "dielectric constant κ": {"bar": "missed, with an error in a change of 37% (45% among films), against a bar of 15% and 90% for predicting no change", "least_change_taken_as_resolved": "57%"}, "mean bond length": {"bar": "missed, with an error in a change of 2.7% among films, against a bar of 2% and 22% for predicting no change", "least_change_taken_as_resolved": "4%"}, "mean coordination number": {"bar": "missed, with an error in a change of 13% (15% among films), against a bar of 10% and 69% for predicting no change", "least_change_taken_as_resolved": "17%"}}}, "density_g_per_cm3": {"mean": 6.728, "standard_error": 0.05, "cells": 6}, "youngs_modulus_gpa": {"mean": 118.829, "standard_error": 4.609, "cells": 6}, "refractive_index": {"mean": 2.176, "standard_error": 0.017, "cells": 4}, "static_dielectric_constant": {"mean": 16.267, "standard_error": 0.501, "cells": 4}, "mean_coordination": {"mean": 5.814, "standard_error": 0.052, "cells": 6}, "mean_bond_length_angstrom": {"mean": 2.112, "standard_error": 0.003, "cells": 6}, "formation_energy_ev_per_atom": {"mean": -1.779, "standard_error": 0.003, "cells": 6}, "reuss_lower_bound_on_youngs_modulus_gpa": 101.858, "neighbours": {"In": {"O": {"number": 5.781, "median_distance_angstrom": 2.164}}, "O": {"In": {"number": 1.492, "median_distance_angstrom": 2.164}, "Sn": {"number": 1.79, "median_distance_angstrom": 2.068}}, "Sn": {"O": {"number": 5.842, "median_distance_angstrom": 2.068}}}, "notes_on_the_results": {"remarks": ["HSE06's highest filled and lowest empty levels at Γ, which may be a defect's, lie 2.14, 2.22, 1.91, 1.95 eV apart in the cells. It puts the six levels on each side of the gap 1.11 eV further apart, on average, than r²SCAN does.", "No Tauc gap is given, since the fitted line ends below the cells' lowest transitions.", "The cells' own indices are 2.145, 2.161, 2.222, 2.176, and those cells' mean density is 6.775 g/cm³.", "These cells' mean spectrum absorbs at the index's wavelength (α is about 3,000 cm⁻¹), so that figure is the real part."]}, "run_times": ["melt and quench on the learned potential PET-MAD-S 1.6, 6 runs (97 atoms): 2,220 to 4,503 s each on 16 vCPUs (AMD EPYC, Intel Xeon).", "r²SCAN response to a field in our DFT code, 4 runs (97 atoms): 26 to 31 s each on one H100."]}